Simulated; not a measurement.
{"formula": "Y3RhSn3Ge2", "space_group": "P-62m", "property": "Mössbauer parameters", "of": {"nucleus": "119Sn"}, "method": {"name": "r²SCAN", "program": "dft", "known_error": "In our tests its isomer shifts missed 27 measured ones by 0.12 mm/s on average, and its splittings were typically a quarter off, and too large for tin(II)."}, "notes": ["The parameters are for atoms at rest. Velocities are for the γ ray of 23.87 keV. The splitting has the sign of eQVzz, for the excited level's tabulated quadrupole moment Q of −132 mb (Stone, IAEA, INDC(NDS)-0833, 2021).", "The isomer shift is against CaSnO₃ or SnO₂, from the density at the nucleus by a straight line that is fitted to the measured shifts of 27 sites. How well it ranks similar crystals hasn't been tested.", "Spin–orbit coupling is left out, which can move the gradients at and beside Sn. In our tests it moved some heavy elements' by next to nothing, and Bi's in Bi₂Se₃ by over half."], "structure": {"cell": {"a": 7.472, "c": 4.205}, "sites": [["Y", "3f", 0.4059, 0, 0], ["Rh", "1a", 0, 0, 0], ["Sn", "3g", 0.7578, 0, 0.5], ["Ge", "2d", "1/3", "2/3", 0.5]], "relaxed_in": "r²SCAN", "starting_structure": "a calculated one from the Alexandria database"}, "values": {"sites": {"Sn": {"isomer_shift_mm_per_s": 1.99, "quadrupole_splitting_mm_per_s": 1.28, "Vzz_1e21_V_per_m2": -15.4, "asymmetry": 0.01, "Vzz_axis": "along c"}}}, "ground_state": {"method": "r²SCAN", "program": "dft", "energy_above_hull_meV_per_atom": 78, "magnetic_order": "none"}, "notes_on_the_results": {"notes": ["By Löwdin's projections, Sn's valence shell holds 1.38 s and 2.72 p electrons, of which the p orbital along the axis of Vzz holds 1.06 electrons, and the two across it 0.83 each on average. These counts move charge from anions to cations, so they compare only between sites with like neighbours, and to about 0.03 electron. In our tests such counts followed large changes of a gradient, but not always those of about 10%. In a few test crystals an s electron was worth about +3.6 mm/s of shift, and a p electron −0.4."]}, "run_times": {"this_property": ["r²SCAN single point with electric field gradients (9 atoms, 2,420 k-points): 25 s on 16 vCPUs (AMD EPYC).", "r²SCAN single point with electric field gradients (9 atoms, 1,215 k-points): 40 s on 4 vCPUs (AMD EPYC).", "r²SCAN single point (9 atoms, 588 k-points): 36 s on 4 vCPUs (AMD EPYC).", "Together these used 12 vCPU-minutes."]}}